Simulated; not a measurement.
{"formula": "C12H14O2S", "space_group": "P2_1", "property": "spin–orbit splittings at the band edges", "method": {"name": "r²SCAN with spin–orbit coupling", "program": "dft", "known_error": "In our tests on 11 semiconductors with no atom heavier than tellurium, r²SCAN's split-off energies were typically 5% under the measured ones (in Carrier and Wei, arXiv:cond-mat/0403409), while its gaps are usually too narrow, and its spin splittings have had only one test against measurement (Sakano et al., arXiv:1205.3005)."}, "notes": ["The bands, and so the gap, were made self-consistent with spin–orbit coupling, with no atom moved.", "Coordinates of k are in the reciprocal axes of the conventional cell.", "The remaining notes are on the crystal's structure and ground state.", "In a crystal of molecules, the gap in r²SCAN+rVV10 was typically 35 to 45% narrower than by G₀W₀ in our tests."], "values": {"r²SCAN_gap_without_the_coupling_eV": 2.59, "r²SCAN_gap_with_the_coupling_eV": 2.59, "valence_top_at": "zone-boundary point k = (0.5, 0, 0)", "conduction_bottom_at": "near k = (0.5, 0.46, 0)", "valence_spin_splitting_meV": 0, "valence_spin_splitting_coefficient_α_eV_Å": "under 0.05", "conduction_spin_splitting_meV": 0}, "structure": {"cell": {"a": 8.202, "b": 5.803, "c": 11.081, "beta": 105.36}, "sites": [["C", "2a", 0.0109, 0.016, 0.2501], ["C", "2a", 0.0074, 0.8192, 0.1613], ["C", "2a", 0.0026, 0.9223, 0.615], ["C", "2a", 0.1412, 0.2856, 0.4152], ["C", "2a", 0.1351, 0.6526, 0.7746], ["C", "2a", 0.1483, 0.0827, 0.3503], ["C", "2a", 0.1435, 0.8522, 0.708], ["C", "2a", 0.1623, 0.6768, 0.1668], ["C", "2a", 0.295, 0.7918, 0.1101], ["C", "2a", 0.3666, 0.0172, 0.1735], ["C", "2a", 0.4347, 0.6162, 0.1131], ["C", "2a", 0.4588, 0, 0.3115], ["H", "2a", 0.0046, 0.0822, 0.565], ["H", "2a", 0.1183, 0.5192, 0.1143], ["H", "2a", 0.2499, 0.3335, 0.4904], ["H", "2a", 0.2235, 0.6268, 0.2636], ["H", "2a", 0.2413, 0.5974, 0.8499], ["H", "2a", 0.2317, 0.8355, 0.0127], ["H", "2a", 0.2577, 0.9547, 0.7291], ["H", "2a", 0.2677, 0.1481, 0.1591], ["H", "2a", 0.3855, 0.4713, 0.0516], ["H", "2a", 0.4579, 0.0828, 0.1255], ["H", "2a", 0.4373, 0.3761, 0.6709], ["H", "2a", 0.4596, 0.1935, 0.9154], ["H", "2a", 0.5065, 0.1683, 0.35], ["H", "2a", 0.4834, 0.5478, 0.2079], ["O", "2a", 0.1233, 0.2785, 0.9196], ["O", "2a", 0.4181, 0.0139, 0.5407], ["S", "2a", 0.333, 0.9073, 0.4168]], "relaxed_in": "r²SCAN+rVV10", "starting_structure": "a measured one from the Crystallography Open Database"}, "ground_state": {"method": "r²SCAN+rVV10", "program": "dft", "energy_above_hull_meV_per_atom": 178, "magnetic_order": "none"}, "notes_on_the_results": {"notes": ["Without the coupling, neither edge is a threefold level that lies clear of the other bands, so no split-off energy is given.", "Spins at the valence edge: the band's two branches lie within 1 meV of each other. Near the zone-boundary point k = (0.5, 0, 0) they have no splitting that is linear in k, or one with a coefficient under 0.05 eV Å. The fit gives about 0.005, which is too small to be resolved here.", "Spins at the conduction edge: the band's two branches lie within 1 meV of each other. The edge lies 0.045 Å⁻¹ from the zone-boundary point k = (0.5, 0.5, 0), where time reversal makes them meet, and 5.4 meV lower than the band there. That is more than the splitting, so the edge has been moved by something else, and no linear coefficient describes it.", "The remaining notes are on the crystal's structure and ground state.", "Its volume ends 6% smaller than in the measured structure from which it began. The calculation leaves out thermal and zero-point expansion."]}, "run_times": {"this_property": ["r²SCAN single point, 2 runs (58 atoms): 5 s (24 k-points) and 19 s (80 k-points) on 16 vCPUs (AMD EPYC).", "r²SCAN single point with band energies, 3 runs (58 atoms, 24 k-points): from 12 s (bands at 23 k-points) to 43 s (bands at 57 k-points) on 16 vCPUs, summing to 68 s.", "r²SCAN+SOC single point with band energies (58 atoms, 24 k-points, with a search for the band edges over many further k-points): 59 s on 16 vCPUs (AMD EPYC).", "Together these used 40 vCPU-minutes."]}}